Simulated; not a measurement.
{"formula": "GdCuO3", "space_group": "R-3c", "property": "phonon spectrum", "method": {"name": "harmonic phonons by finite displacements in r²SCAN", "program": "The DFT code for the forces and phonopy 4.13 for the interpolation, with our own scripts for the force constants and sums", "known_error": "In our tests of r²SCAN on magnetic insulators, mostly with a U, the highest optical frequency at Γ, without any longitudinal shift, was typically 1% from the measured one and at worst 35% (17 crystals), and the entropy, which lacks the spins' part, up to 22% too low (4)."}, "notes": ["The force constants are from frozen waves at 4 distinct wavevectors, on a superlattice that is at least 10 Å across.", "Its magnetic state has less symmetry than its space group, as has any distortion that comes with it, which can split modes, and where it makes two kinds of one named point, the softer is listed.", "The LO–TO splitting is from Born charges and ε∞ found by perturbation theory with PBEsol+U, on the crystal as relaxed in PBEsol+U, with a U of 7 eV on Cu, so the longitudinal modes and the highest frequency are less sure than the rest.", "The optical frequencies at Γ are without the shift of the longitudinal modes.", "The sums over the modes are given whether or not the crystal survives to each temperature, and leave out anharmonicity, thermal expansion and the spins' part.", "An instability between the calculated wavevectors could be missed, as could a weak one to a uniform strain.", "The Debye temperature is that of a Debye spectrum with the same mean frequency, and can lie far from the usual one, which rests on the sound waves.", "The dispersion's lines are in the reciprocal axes of the conventional cell, and run from Γ up to the wave that doubles the primitive cell. A point with * is interpolated, which is least sure for the lowest branches, and can make a real mode imaginary. At ζ = 0 the longitudinal modes have their shift for that direction.", "Wavevectors q are in the reciprocal axes of the conventional cell.", "The remaining notes are on the crystal's structure and ground state.", "r²SCAN can choose the wrong magnetic order, or give one to a crystal that really has none."], "caution": "The crystal's structure or ground state is in some doubt; see the notes after the results.", "values": {"has_imaginary_modes": false, "highest_frequency_cm-1": 628, "optical_frequencies_at_gamma_cm-1": [42, 42, 81, 83, 132, 132, 196, 196, 244, 244, 293, 314, 314, 317, 341, 363, 414, 414, 445, 445, 463, 485, 485, 572, 610, 610, 612], "highest_longitudinal_frequency_at_gamma_cm-1": 625, "frequencies_at_zone_boundary_cm-1": {"q = (0, 1/2, 1)": [47, 75, 85, 97, 114, 135, 146, 158, 175, 182, 216, 239, 258, 274, 293, 307, 329, 349, 385, 410, 438, 441, 457, 501, 515, 527, 570, 576, 580, 600], "q = (1/2, 0, 1/2)": [64, 64, 86, 86, 101, 101, 140, 140, 156, 156, 238, 238, 261, 261, 290, 290, 319, 319, 394, 394, 446, 446, 504, 504, 530, 530, 542, 542, 628, 628], "q = (0, 0, 3/2)": [88, 88, 88, 88, 98, 98, 195, 195, 195, 195, 245, 245, 281, 281, 281, 281, 331, 331, 441, 441, 441, 441, 447, 447, 535, 535, 535, 535, 610, 610]}, "dispersion_cm-1": {"(ζ, 0, 0)": {"ζ = 0": [0, 0, 0, 42, 42, 81, 83, 132, 150, 196, 196, 244, 244, 293, 314, 317, 318, 341, 363, 414, 445, 445, 448, 463, 485, 485, 572, 611, 612, 625], "ζ = 3/4*": [78, 80, 84, 90, 108, 111, 152, 162, 173, 195, 203, 263, 271, 271, 288, 299, 316, 344, 393, 409, 434, 454, 479, 490, 493, 534, 539, 582, 604, 612], "ζ = 3/2": [47, 75, 85, 97, 114, 135, 146, 158, 175, 182, 216, 239, 258, 274, 293, 307, 329, 349, 385, 410, 438, 441, 457, 501, 515, 527, 570, 576, 580, 600]}, "(ζ, ζ, 0)": {"ζ = 0": [0, 0, 0, 42, 42, 81, 83, 132, 150, 196, 196, 244, 244, 293, 314, 317, 318, 341, 363, 414, 445, 445, 448, 463, 485, 485, 572, 611, 612, 625], "ζ = 1/3*": [55, 66, 83, 86, 113, 116, 140, 153, 175, 191, 220, 237, 247, 263, 280, 315, 320, 330, 396, 396, 441, 446, 498, 506, 508, 511, 557, 585, 592, 617], "ζ = 1/2": [47, 75, 85, 97, 114, 135, 146, 158, 175, 182, 216, 239, 258, 274, 293, 307, 329, 349, 385, 410, 438, 441, 457, 501, 515, 527, 570, 576, 580, 600]}, "(0, 0, ζ)": {"ζ = 0": [0, 0, 0, 42, 42, 83, 125, 132, 132, 196, 196, 244, 244, 301, 314, 314, 317, 341, 363, 414, 414, 445, 445, 463, 485, 485, 592, 611, 611, 612], "ζ = 3/4*": [61, 61, 71, 71, 81, 97, 163, 163, 164, 201, 201, 256, 256, 298, 301, 301, 306, 346, 400, 421, 421, 455, 455, 461, 492, 492, 588, 588, 598, 613], "ζ = 3/2": [88, 88, 88, 88, 98, 98, 195, 195, 195, 195, 245, 245, 281, 281, 281, 281, 331, 331, 441, 441, 441, 441, 447, 447, 535, 535, 535, 535, 610, 610]}}, "density_of_states": {"bin_width_cm-1": 40, "percent_of_modes": [0, 7, 12, 7, 8, 4, 8, 9, 5, 4, 5, 7, 9, 4, 6, 5]}, "mean_frequency_cm-1": 314, "mean_frequency_by_element_cm-1": {"Gd": 114, "Cu": 281, "O": 392}, "debye_temperature_of_the_mean_frequency_K": 603, "widest_gap_cm-1": 14, "branch_groups": [{"branches": 18, "range_cm-1": [0, 349], "kinetic_energy_percent": {"O": 39, "Gd": 33, "Cu": 29}}, {"branches": 12, "range_cm-1": [363, 628], "kinetic_energy_percent": {"O": 92}}], "zero_point_energy_meV_per_atom": 58.4, "vibrational_free_energy_meV_per_atom": {"50 K": 58, "100 K": 56, "200 K": 45, "298 K": 25, "600 K": -72, "1000 K": -256}, "vibrational_entropy_J_per_K_mol_atoms": {"50 K": 2.1, "100 K": 6.5, "200 K": 15.2, "298 K": 22.5, "600 K": 38.0, "1000 K": 50.2}, "isochoric_heat_capacity_J_per_K_mol_atoms": {"50 K": 4.0, "100 K": 9.1, "200 K": 16.4, "298 K": 20.0, "600 K": 23.5, "1000 K": 24.4}, "isochoric_specific_heat_at_298_K_J_per_g_K": 0.373, "mean_on_site_force_constant_N_per_m": {"Gd": 170, "Cu": 343, "O": 169}, "rms_displacement_along_one_axis_at_298_K_Å": {"Gd": 0.081, "Cu": 0.057, "O": 0.1}, "rms_displacement_along_one_axis_at_0_K_Å": {"Gd": 0.034, "Cu": 0.034, "O": 0.061}, "rms_displacement_by_axis_at_298_K_Å": {"Gd": {"c": 0.091, "perpendicular to c": 0.076}, "Cu": {"c": 0.056, "perpendicular to c": 0.057}, "O": {"c": 0.114, "perpendicular to c": 0.091}}}, "structure": {"cell": {"a": 5.44, "c": 12.682}, "sites": [["Gd", "6a", 0, 0, 0.25], ["Cu", "6b", 0, 0, 0], ["O", "18e", 0.4195, 0, 0.25]], "relaxed_in": "r²SCAN", "starting_structure": "a calculated one from the Alexandria database"}, "ground_state": {"method": "r²SCAN", "program": "dft", "energy_above_hull_meV_per_atom": 44, "magnetic_order": "antiferromagnetic"}, "notes_on_the_results": {"notes": ["The zone's boundary is listed only where a wave doubles the cell. The softest mode there has 85% of its kinetic energy on Gd and 15% on O. Gd moves furthest.", "The forces are those of its calculated antiferromagnetic order at 0 K.", "The remaining notes are on the crystal's structure and ground state.", "Another structure of this formula, one built by analogy in space group Pnma, lies 16 meV per atom below the crystal.", "Without a U, the gap in r²SCAN of a compound with moments on an open d shell can be several times too narrow."]}, "run_times": {"this_property": ["r²SCAN single point, 48 runs (spin-polarised): from 22 s (10 atoms, 8×8×8 k-mesh) to 2.0 min (20 atoms, 256 k-points) on 16 vCPUs (AMD EPYC), summing to 64 min.", "PBEsol+U single point, 9 runs (10 atoms, spin-polarised): from 8 s (4×4×4 k-mesh, light settings) to 29 s (8×8×8 k-mesh) on 4 vCPUs (AMD EPYC), summing to 2.2 min.", "PBEsol+U relaxation (10 atoms, 243 k-points, spin-polarised, 5 steps): 14 s on 16 vCPUs (AMD EPYC).", "PBEsol+U search for the lowest filling of the orbitals (10 atoms, 3×3×3 k-mesh, spin-polarised, light settings): 4 s on 4 vCPUs (AMD EPYC).", "PBEsol+U single point with band energies (10 atoms, 7×7×7 k-mesh, bands at 174 k-points, spin-polarised): 21 s on 16 vCPUs (AMD EPYC).", "PBEsol+U single point with band energies (10 atoms, 7×7×7 k-mesh, bands at 26 k-points, spin-polarised): 23 s on 4 vCPUs (AMD EPYC).", "PBEsol+U DFPT permittivity and Born charges with their ground state (10 atoms, 7×7×7 k-mesh, 8×8×8 k-mesh for the field's response in a reduced basis, 12×12×12 k-mesh for the sum of the electric susceptibility, spin-polarised): 5.6 min on 16 vCPUs (AMD EPYC).", "phonopy, phonon spectrum and thermal properties from given force constants (10 atoms): 3 s on 4 vCPUs (AMD EPYC).", "phonopy, phonon density of states from given force constants (10 atoms): 3 s on 4 vCPUs (AMD EPYC).", "phonopy, phonon dispersion from given force constants (10 atoms): 2 s on 4 vCPUs (AMD EPYC).", "Together these used 19 vCPU-hours."]}}